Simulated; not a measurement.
{"formula": "FeNiPd", "space_group": "C2/m", "property": "orbital make-up of the electronic states", "method": {"name": "r²SCAN, with Löwdin's projections of the states", "program": "our DFT code", "known_error": "In our tests on 61 crystals, our DFT code and VASP agreed within 0.05 eV on a centre and 1 point on a share nine times in ten, but another choice of orbitals often changes a share by 10 to 60% of itself, and typically moves a centre by 0.1 eV, or by 0.3 for an early metal's d and 0.7 for a metal's p."}, "notes": ["Our DFT code projects the states on free atoms' orbitals, made orthogonal by Löwdin's method, and our own script averages over energy, so counts and shares are approximate.", "A shell's centre is the mean energy of the middle 80% of its filled states, over all its element's atoms, and its marks are the means around their 10% and 90% points. Its count includes its share of the bonds, so a formally empty shell has one too.", "Energies are from the Fermi level, and states are counted down to −12 eV. A shell may have gaps between its marks, so its centre is a mean and needn't be a level. Weight in a distant band can pull a mark far out, and the centre too.", "Densities of states are of both spins, and are converged to about 5%, except beside narrow peaks and in dips. Those at the Fermi level are averaged over about 0.1 eV, so beside a steep edge they take in its tail.", "The rest of the states lies in shells that aren't named, such as most elements' outer s, or in no orbital, as between the atoms. Most metals' empty p shells aren't projected on, so their neighbours' counts and shares take in part of that weight.", "The remaining notes are on the crystal's structure and ground state.", "r²SCAN puts the magnetic metals Cr, Fe and Co too low in energy beside many of their compounds, so one that has been made can seem unstable, most of all where that element is among its competing phases.", "r²SCAN can give a metal moments that are too large, or that the real one lacks, and can choose the wrong order."], "values": {"filled_shells": {"Fe 3d": {"electrons_per_atom": 6.5, "centre_eV": -3.38, "lower_mark_eV": -5.3, "upper_mark_eV": -1.0}, "Ni 3d": {"electrons_per_atom": 8.8, "centre_eV": -2.03, "lower_mark_eV": -4.0, "upper_mark_eV": -0.7}, "Pd 4d": {"electrons_per_atom": 9.3, "centre_eV": -3.43, "lower_mark_eV": -5.4, "upper_mark_eV": -1.2}}, "states_at_the_fermi_level_per_eV_per_atom": 0.61, "mean_states_per_eV_per_atom_in_ranges_from_the_fermi_level": {"−1.5 to 0 eV": 1.34, "−0.3 to 0 eV": 0.61, "0 to 0.3 eV": 0.61, "0 to 1.5 eV": 0.85}, "shares_at_the_fermi_level_percent": {"Ni 3d": 35, "Fe 3d": 33, "Pd 4d": 13, "the rest": 19}, "states_at_the_fermi_level_per_eV_per_atom_of_its_element": {"Fe 3d": 0.6, "Ni 3d": 0.63, "Pd 4d": 0.24}}, "structure": {"cell": {"a": 8.494, "b": 3.548, "c": 5.329, "beta": 109.28}, "sites": [["Fe", "4i", 0.0022, 0, 0.2648], ["Ni", "4i", 0.3408, 0, 0.4276], ["Pd", "4i", 0.3327, 0, 0.9034]], "relaxed_in": "r²SCAN", "starting_structure": "a calculated one from the Alexandria database"}, "ground_state": {"method": "r²SCAN", "program": "our DFT code", "energy_above_hull_meV_per_atom": 57, "magnetic_order": "ferromagnetic"}, "notes_on_the_results": {"notes": ["Within 1.5 eV of the Fermi level the density of states, per eV and atom and averaged over about 0.1 eV, is highest (2.24) at −1.30 eV. Within 1.5 eV of the Fermi level it is lowest (0.58) at −0.10 eV."]}, "run_times": {"this_property": ["Our DFT code, r²SCAN single point with density of states (6 atoms, 847 k-points, 5,200-point k-mesh for the density of states, spin-polarised): 77 s on 16 vCPUs (AMD EPYC)."]}}